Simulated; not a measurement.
{"title": "On α-AlF₃(01-12) at its fivefold site, one Al atom takes 1 PEt₃", "sort": "ligand addition", "process": "A model of a step in thermal atomic layer etching. Materials and reagents are varied systematically, so this pair needn't be a known or workable etch.", "surface": "α-AlF₃(01-12) at its fivefold site. The reacting atom is one of the top Al atoms, chosen for its low coordination. It starts with 5 F as neighbours, of which no F is terminal.", "notation": "Each energy is that of its equation's right side less the left, so it's negative where energy is released. What isn't in square brackets is a gas. PEt₃ is triethylphosphine.", "series": [{"series": "On fluorides and fluorinated surfaces, a metal atom takes 1 PEt₃", "what_changes": "the surface", "here": "α-AlF₃(01-12) at its fivefold site"}, {"series": "On surfaces of AlF₃, a metal atom takes 1 PEt₃", "what_changes": "the face or the site", "here": "α-AlF₃(01-12) at its fivefold site"}, {"series": "On α-AlF₃(01-12) at its fivefold site, one Al atom takes 1 of a neutral base", "what_changes": "the ligand", "here": "PEt₃"}, {"series": "On α-AlF₃(01-12) at its fivefold site, one Al atom takes one PEt₃ after another", "what_changes": "their number", "here": 1}], "method": {"slab": "The slab was cut from the crystal, at r²SCAN+rVV10's lattice, as a stoichiometric and nonpolar one whose ending the learned potential PET-MAD chose. Both its sides were relaxed in r²SCAN+rVV10 before its lowest atoms were held. For this record DFT relaxed all but the 56 held atoms of the slab's 192 (Al₄₈F₁₄₄), in a periodic cell of 13.87 by 13.87 Å at 88° (1.92 nm²) that is 30 Å high.", "dft": "Plane-wave PAW DFT in our DFT code, with a cutoff of 570 eV (around which the plane waves fade out), the Γ point alone, Gaussian smearing of 0.02 eV and a dipole correction. Each gas is one molecule in a box, at the same cutoff. Structures were converged on r²SCAN+rVV10's own forces, to 0.03 eV/Å unless a doubt says otherwise, by our optimiser, in which a learned potential only chooses the next point. Each energy is then a single point with a search for lower electronic states, magnetic ones included. The values in HSE06-D3(BJ), rev-vdW-DF2, RPBE and ωB97M-V are such single points on r²SCAN+rVV10's structures, and not those methods' own minima or saddles. RPBE has no dispersion term, so can put a state that dispersion binds, as it does a large adsorbed molecule, far too high.", "search": "Each changed surface was searched with the potential PET-MAD-S 1.6, learned from r²SCAN without spin, with D3(BJ) added, in 192 to 576 relaxations from random starts, short hot dynamics, ligands placed anew and hops of anions. Only forms in which every ligand is whole and bonded to the reacting atom, and no other metal atom has moved by over 1.6 Å, were counted. Those counts include a deeper search, from new starts and with more moves of anions, for the surface without its Al atom and 3 F. The vacancy was also searched without the limit on moves. More starts were then made from these states' forms and their relatives' (with other ligands, or more or fewer, on this slab or a like one), and most were first relaxed and ranked with a second learned potential. Such a start led DFT to the given form of [the surface without its Al atom and 3 F, with its other metal atoms free to change sites]. This record's counts and times leave out that ranking, and the starts that weren't kept. Molecules' shapes and spins were searched with the learned potential OrbMol-v2. DFT relaxed the lowest one or few of each, and its own lowest is given. A lower form may exist.", "crystal": "The bulk crystal is AlF₃ in the space group R-3c, relaxed in r²SCAN+rVV10, with a 5×5×5 mesh of k-points."}, "known_errors": ["This sort of step hasn't been checked against measurements on surfaces.", "A search with twice the effort and another seed led DFT to a form of one of the changed surfaces over 0.1 eV lower in 11 of 46 repeated cases (by up to 1.33 eV). Those repeats were made without any deeper search. On halides, slabs with 1.5 to 2.1 times the atoms changed 12 cases' energies by 0.076 eV on average (2.1% of their mean size), and by at most 0.22. VASP, on the same structures and where it found the same total moments, changed 26 cases' energies by 0.035 eV on average (1.3% of their mean size), and by at most 0.18. A finer k-mesh changed 24 cases' energies by 0.007 eV on average (0.2% of their mean size), and by at most 0.08.", "With two or more ligands on the atom, one search alone can miss a far lower form. ", "Molecules and crystals passed our check of the changes between like cases, against measured or tabulated enthalpies, which include the vibrations that these energies lack. r²SCAN+rVV10's mean errors, with their shares of the enthalpies' mean size, were 0.17 eV (5%) for 19 sublimations of halides, 0.10 eV (9%) for 13 gaseous dimers and adducts, 0.31 eV (33%) for 9 gas reactions that each exchange two to four F for Cl (half of it from InF₃ alone) and 0.33 eV (35%) for 4 reactions that form gaseous acetylacetonates. In the first two groups its values mostly lie above the enthalpies. On r²SCAN+rVV10's structures the four shares were 4, 8, 50 and 52% in HSE06-D3(BJ); 11, 10, 39 and 46% in rev-vdW-DF2; 43, 42, 41 and 53% in RPBE; 4, 5, 35 and 24% in ωB97M-V.", "Energies are electronic ones, extrapolated to no smearing, with no zero-point, thermal or entropy terms and no spin–orbit coupling. They hold for this slab and coverage, and the slab's size wasn't varied for this case.", "These are differences between minima. No barrier was calculated, nor any decomposition of the ligands, and each gas is the one written molecule, though some would condense or form larger ones."], "values": [{"quantity": "energy to take up the last ligand", "definition": "[the starting surface] + PEt₃ → [the surface with 1 PEt₃ on its Al atom]", "eV": {"r²SCAN+rVV10": -2.08, "HSE06-D3(BJ)": -2.02, "rev-vdW-DF2": -1.79, "RPBE": -0.54, "ωB97M-V": -2.0}, "agreement": "The 4 methods with dispersion agree on the sign, and span 0.29 eV, or 14% of r²SCAN+rVV10's value. RPBE, without dispersion, has the same sign as r²SCAN+rVV10."}, {"quantity": "energy for the atom to leave with its ligands", "definition": "[the surface with 1 PEt₃ on its Al atom] → [the surface without its Al atom and 3 F] + AlF₃(PEt₃)", "eV": {"r²SCAN+rVV10": 5.98, "HSE06-D3(BJ)": 5.47, "rev-vdW-DF2": 4.94, "RPBE": 2.42, "ωB97M-V": 5.81}, "agreement": "The 4 methods with dispersion agree on the sign, and span 1.04 eV, or 17% of r²SCAN+rVV10's value. RPBE, without dispersion, has the same sign as r²SCAN+rVV10."}, {"quantity": "energy for the atom to leave as its plain halide", "definition": "[the starting surface] → [the surface without its Al atom and 3 F] + AlF₃", "eV": {"r²SCAN+rVV10": 5.7, "HSE06-D3(BJ)": 5.23, "rev-vdW-DF2": 4.76, "RPBE": 3.24, "ωB97M-V": 5.46}, "agreement": "The 4 methods with dispersion agree on the sign, and span 0.94 eV, or 16% of r²SCAN+rVV10's value. RPBE, without dispersion, has the same sign as r²SCAN+rVV10."}, {"quantity": "energy of the whole removal from this site", "definition": "[the starting surface] + PEt₃ → [the surface without its Al atom and 3 F] + AlF₃(PEt₃)", "eV": {"r²SCAN+rVV10": 3.9, "HSE06-D3(BJ)": 3.45, "rev-vdW-DF2": 3.15, "RPBE": 1.88, "ωB97M-V": 3.82}, "agreement": "The 4 methods with dispersion agree on the sign, and span 0.75 eV, or 19% of r²SCAN+rVV10's value. RPBE, without dispersion, has the same sign as r²SCAN+rVV10."}, {"quantity": "energy of the vacancy's healing", "definition": "[the surface without its Al atom and 3 F] → [the surface without its Al atom and 3 F, with its other metal atoms free to change sites]", "eV": {"r²SCAN+rVV10": -0.71, "HSE06-D3(BJ)": -0.54, "rev-vdW-DF2": -0.72, "RPBE": -0.78, "ωB97M-V": -0.74}, "agreement": "The 4 methods with dispersion agree on the sign, and span 0.20 eV, or 28% of r²SCAN+rVV10's value. RPBE, without dispersion, has the same sign as r²SCAN+rVV10."}, {"quantity": "energy of the whole removal from the bulk crystal", "definition": "[one Al atom's share of the bulk crystal] + PEt₃ → AlF₃(PEt₃)", "eV": {"r²SCAN+rVV10": 1.64, "HSE06-D3(BJ)": 1.36, "rev-vdW-DF2": 1.23, "RPBE": 0.46, "ωB97M-V": 1.61}, "agreement": "The 4 methods with dispersion agree on the sign, and span 0.41 eV, or 25% of r²SCAN+rVV10's value. RPBE, without dispersion, has the same sign as r²SCAN+rVV10."}], "notes": ["The energies of leaving and removal are to the vacancy at the atom's own site. Adding the energy of healing gives them once its neighbours have moved."], "states": {"about": "All of these are r²SCAN+rVV10's, unless a key names another method. An atom's number is its place in the cell, and a bonded neighbour is any atom within about 1.3 times the sum of the covalent radii. A slab's gap and edges are those of the whole thin slab at its k-points, surface states and underside included, so they aren't the material's own. Where a molecule has no bound empty level, its LUMO is a state of its box. The dipole is the whole cell's, and is positive where its positive end is on top. Numbers differ from state to state. Positions are those of the reacting atom, its ligands and their bonded neighbours, or of the atoms around a vacancy, with the vacuum along +z.", "each": [{"state": "the starting surface", "formula": "Al₄₈F₁₄₄", "bonded_neighbours_Å": {"Al16": "F102 1.73, F103 1.75, F101 1.76, F100 1.76, F104 1.76"}, "bonds_that_tie_it_to_the_surface_Å": {"Al16": [1.73, 1.75, 1.76, 1.76, 1.76]}, "bader_charges_e": {"Al16": 2.66}, "gap_eV": {"r²SCAN+rVV10": 6.76, "HSE06-D3(BJ)": 8.2}, "band_edges_from_the_vacuum_eV": {"r²SCAN+rVV10": {"highest_filled": -10.18, "lowest_empty": -3.42}, "HSE06-D3(BJ)": {"highest_filled": -11.37, "lowest_empty": -3.17}}, "dipole_e_Å": 0.0, "positions_Å": "Al16 10.92 3.88 14.53; F100 12.66 4.09 14.42; F101 10.80 5.52 15.13; F102 10.51 4.20 12.88; F103 9.29 3.56 15.10; F104 11.20 2.14 14.41"}, {"state": "the surface with 1 PEt₃ on its Al atom", "formula": "Al₄₈PC₆H₁₅F₁₄₄", "other_starts_relaxed_by_dft_lie_higher_by_eV": [0.09, 0.09], "bonded_neighbours_Å": {"Al16": "F103 1.80, F101 1.81, F100 1.81, F104 1.82, F102 1.88, P193 2.51"}, "bonds_that_tie_it_to_the_surface_Å": {"Al16": [1.8, 1.81, 1.81, 1.82, 1.88]}, "ligands'_bonds_to_metal_atoms_Å": ["PEt₃: P193–Al16 2.51"], "rise_from_its_starting_place_Å": 0.32, "bader_charges_e": {"Al16": 2.6, "P193": 1.38, "sum over the ligands": 0.15}, "gap_eV": {"r²SCAN+rVV10": 4.86, "HSE06-D3(BJ)": 5.69}, "band_edges_from_the_vacuum_eV": {"r²SCAN+rVV10": {"highest_filled": -7.29, "lowest_empty": -2.43}, "HSE06-D3(BJ)": {"highest_filled": -7.88, "lowest_empty": -2.18}}, "dipole_e_Å": 1.09, "positions_Å": "Al16 10.99 3.82 14.85; F100 12.73 4.12 14.42; F101 10.75 5.59 15.08; F102 10.62 4.11 13.03; F103 9.23 3.53 15.05; F104 11.23 2.07 14.42; P193 11.33 3.59 17.32; C194 11.86 5.22 17.99; C195 12.59 5.20 19.33; C196 9.70 3.26 18.09; C197 9.50 3.66 19.55; C198 12.53 2.33 17.91; C199 12.24 1.67 19.25; H200 10.97 5.84 18.02; H201 12.51 5.66 17.24; H202 12.84 6.23 19.61; H203 11.98 4.78 20.13; H204 13.52 4.64 19.27; H205 8.97 3.80 17.49; H206 9.51 2.20 17.94; H207 9.66 4.73 19.70; H208 8.47 3.45 19.83; H209 10.15 3.12 20.24; H210 13.51 2.82 17.90; H211 12.55 1.56 17.14; H212 13.00 0.91 19.45; H213 11.27 1.18 19.25; H214 12.28 2.39 20.07"}, {"state": "PEt₃", "formula": "PC₆H₁₅", "other_starts_relaxed_by_dft_lie_higher_by_eV": [0.1], "bader_charges_e": {"P1": 1.51}}, {"state": "the surface without its Al atom and 3 F", "formula": "Al₄₇F₁₄₁", "other_starts_relaxed_by_dft_lie_higher_by_eV": [0.11, 0.18, 0.31], "bonded_neighbours_Å": {"F100": "Al14 1.70", "F101": "Al17 1.64", "Al35": "F176 1.64, F146 1.74, F91 1.78, F103 1.85, F141 1.87", "Al15": "F174 1.64, F98 1.77, F97 1.80, F99 1.82, F137 1.84", "Al17": "F101 1.64, F60 1.76, F114 1.81, F64 1.83, F102 1.83", "Al44": "F179 1.64, F171 1.72, F166 1.77, F167 1.85, F172 1.88", "F99": "Al43 1.78, Al15 1.82", "Al43": "F170 1.73, F168 1.75, F172 1.76, F169 1.77, F99 1.78"}, "gap_eV": {"r²SCAN+rVV10": 6.02, "HSE06-D3(BJ)": 7.42}, "dipole_e_Å": 0.46, "positions_Å": "Al15 11.12 7.30 14.75; Al17 10.87 0.34 14.80; Al35 7.53 3.87 14.70; Al43 14.56 7.33 14.50; Al44 14.53 3.80 14.86; F99 12.89 7.02 15.03; F100 10.51 4.28 12.85; F101 11.01 1.89 15.33"}, {"state": "AlF₃(PEt₃)", "formula": "AlPC₆H₁₅F₃", "other_starts_relaxed_by_dft_lie_higher_by_eV": [0.09], "bonded_neighbours_Å": {"Al1": "F3 1.66, F4 1.66, F2 1.66, P5 2.42"}, "bader_charges_e": {"Al1": 2.56, "F2": -0.89, "F3": -0.89, "F4": -0.89, "P5": 1.47}, "homo_lumo_gap_eV": {"r²SCAN+rVV10": 6.75, "HSE06-D3(BJ)": 7.11}, "positions_Å": "Al1 7.56 11.28 10.23; F2 8.85 11.41 11.26; F3 6.16 10.69 10.92; F4 7.36 12.54 9.16; P5 8.25 9.45 8.81; C6 9.54 8.45 9.63; C7 9.06 7.85 10.95; C8 6.88 8.31 8.41; C9 7.26 7.05 7.64; C10 8.96 9.99 7.22; C11 10.05 11.05 7.40; H12 10.38 9.13 9.81; H13 9.90 7.68 8.94; H14 9.87 7.31 11.44; H15 8.71 8.63 11.62; H16 8.24 7.15 10.79; H17 6.40 8.06 9.36; H18 6.15 8.90 7.86; H19 7.72 7.29 6.68; H20 6.38 6.44 7.44; H21 7.96 6.43 8.20; H22 9.34 9.12 6.68; H23 8.13 10.39 6.64; H24 9.65 11.92 7.91; H25 10.89 10.67 7.97; H26 10.42 11.37 6.43"}, {"state": "AlF₃", "formula": "AlF₃", "bonded_neighbours_Å": {"Al1": "F4 1.63, F3 1.63, F2 1.63"}, "bader_charges_e": {"Al1": 2.6, "F4": -0.87}}, {"state": "the surface without its Al atom and 3 F, with its other metal atoms free to change sites", "formula": "Al₄₇F₁₄₁", "other_starts_relaxed_by_dft_lie_higher_by_eV": [0.34, 0.46, 0.76, 0.89], "bonded_neighbours_Å": {"Al44": "F101 1.77, F100 1.78, F99 1.81, F91 1.90, F102 1.93, F142 1.97", "F102": "Al17 1.89, Al44 1.93", "F99": "Al44 1.81, Al15 1.90", "F100": "Al44 1.78, Al14 1.80", "F101": "Al44 1.77, Al35 1.84", "Al35": "F177 1.63, F175 1.81, F104 1.82, F178 1.83, F101 1.84", "Al16": "F136 1.76, F149 1.78, F105 1.80, F178 1.82, F104 1.82, F103 1.83", "Al33": "F171 1.63, F148 1.77, F147 1.80, F172 1.81, F166 1.89"}, "gap_eV": {"r²SCAN+rVV10": 6.68, "HSE06-D3(BJ)": 8.1}, "dipole_e_Å": 0.27}]}, "run_times": ["r²SCAN+rVV10 relaxation in our DFT code, with the learned potential PET-MAD choosing the steps, 13 runs (188 to 214 atoms): 57 to 356 s each on 16 vCPUs (AMD EPYC, AMD EPYC 9755, Intel Xeon, Intel Xeon 6975P-C).", "r²SCAN+rVV10 single point in our DFT code, with a search for lower electronic states, 13 runs (188 to 214 atoms): 75 to 361 s each on 16 vCPUs (AMD EPYC, AMD EPYC 9755, Intel Xeon, Intel Xeon 6975P-C).", "search for low forms with the learned potential PET-MAD and D3(BJ), 3 runs (188 to 214 atoms): 3,441 to 7,490 s each on 16 vCPUs (AMD EPYC).", "search for low forms with the learned potential PET-MAD and D3(BJ), 3 runs (188 to 192 atoms): 2,976 to 3,801 s each on 32 vCPUs (AMD EPYC).", "rev-vdW-DF2 single point in our DFT code, with a search for lower electronic states, 4 runs (188 to 214 atoms): 57 to 171 s each on 16 vCPUs (AMD EPYC, AMD EPYC 9755).", "RPBE single point in our DFT code, with a search for lower electronic states, 4 runs (188 to 214 atoms): 40 to 135 s each on 16 vCPUs (AMD EPYC, AMD EPYC 9755).", "HSE06-D3(BJ) single point in our DFT code, with a search for lower electronic states, 2 runs (188 to 192 atoms): 16 to 24 s each on one H200.", "ωB97M-V single point in our DFT code, with a search for lower electronic states, 2 runs (188 to 192 atoms): 45 to 52 s each on one H200.", "HSE06-D3(BJ) single point in our DFT code, with a search for lower electronic states, 2 runs (188 to 214 atoms): 23 to 29 s each on one H100.", "ωB97M-V single point in our DFT code, with a search for lower electronic states, 2 runs (188 to 214 atoms): 46 to 52 s each on one H100.", "search for a molecule's low forms with the learned potential OrbMol-v2, 3 runs (4 to 26 atoms): 21 to 93 s each on 8 vCPUs (AMD EPYC, Intel Xeon).", "r²SCAN+rVV10 relaxation of a molecule in our DFT code, with the learned potential OrbMol-v2 choosing the steps, 5 runs (4 to 26 atoms): 13 to 61 s each on 16 vCPUs (AMD EPYC).", "r²SCAN+rVV10 single point of a molecule in our DFT code, with a search for lower electronic states, 3 runs (4 to 22 atoms): 29 to 63 s each on 8 vCPUs (AMD EPYC).", "rev-vdW-DF2 single point of a molecule in our DFT code, with a search for lower electronic states, 2 runs (4 to 22 atoms): 18 to 40 s each on 8 vCPUs (AMD EPYC).", "RPBE single point of a molecule in our DFT code, with a search for lower electronic states, 2 runs (4 to 22 atoms): 10 to 18 s each on 8 vCPUs (AMD EPYC).", "HSE06-D3(BJ) single point of a molecule in our DFT code, with a search for lower electronic states (22 atoms): 15 s on one H200.", "ωB97M-V single point of a molecule in our DFT code, with a search for lower electronic states (22 atoms): 21 s on one H200.", "r²SCAN+rVV10 single point of a molecule in our DFT code, with a search for lower electronic states, 2 runs (26 atoms): 45 to 69 s each on 16 vCPUs (AMD EPYC, Intel Xeon 6975P-C).", "rev-vdW-DF2 single point of a molecule in our DFT code, with a search for lower electronic states (26 atoms): 74 s on 16 vCPUs (Intel Xeon).", "RPBE single point of a molecule in our DFT code, with a search for lower electronic states (26 atoms): 22 s on 16 vCPUs (AMD EPYC).", "HSE06-D3(BJ) single point of a molecule in our DFT code, with a search for lower electronic states (26 atoms): 11 s on one H100.", "ωB97M-V single point of a molecule in our DFT code, with a search for lower electronic states (26 atoms): 20 s on one H100.", "HSE06-D3(BJ) single point of a molecule in our DFT code, with a search for lower electronic states (4 atoms): 20 s on 8 vCPUs (AMD EPYC).", "ωB97M-V single point of a molecule in our DFT code, with a search for lower electronic states (4 atoms): 63 s on 8 vCPUs (AMD EPYC).", "r²SCAN+rVV10 single point of the bulk crystal in our DFT code, with a search for lower electronic states (8 atoms): 4 s on 16 vCPUs (AMD EPYC).", "rev-vdW-DF2 single point of the bulk crystal in our DFT code, with a search for lower electronic states (8 atoms): 4 s on 16 vCPUs (AMD EPYC).", "RPBE single point of the bulk crystal in our DFT code, with a search for lower electronic states (8 atoms): 3 s on 16 vCPUs (AMD EPYC).", "HSE06-D3(BJ) single point of the bulk crystal in our DFT code, with a search for lower electronic states (8 atoms): 42 s on 16 vCPUs (AMD EPYC).", "ωB97M-V single point of the bulk crystal in our DFT code, with a search for lower electronic states (8 atoms): 23 s on one H200."]}